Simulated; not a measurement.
{"material": "amorphous Sr₀.₇Ta₀.₃O₁.₄₅ on GaN", "family": "amorphous insulators on GaN and silicon carbide", "design": {"channel": "GaN", "host": "Sr", "guest": "Ta", "share": 0.3, "nitrogen": 0}, "what": "one cell of amorphous Sr₀.₇Ta₀.₃O₁.₄₅", "formula": "Sr28Ta12O58", "method": "Quenched from the melt with the learned potential PET-MAD, which also gave the vibrations, and relaxed with its cell in r²SCAN (our DFT code). The gap with vibrations is from one snapshot, so its difference from the gap at rest is noisy. A gap is at Γ. It passes over one filled level for every 20 anions, and up to as many empty ones that are spread over fewer than ten atoms. Our DFT code is version 0.2.0, and VASP is version 6.6.1, in our patched build r10. PET-MAD gives forces in two ways, as the gradient of its energy and by a quicker direct prediction, which needn't agree with it. This cell was quenched with the gradient, and the glasses in the method's own check against measurements with the direct forces. The optical permittivity is from r²SCAN in VASP.", "check_against_measurements": {"summary": "Barriers for holes were compared with 18 photoemission values from three groups, mostly of simple oxides on GaN. A change of insulator within one group's values was 0.63 eV off, against 1.03 eV for predicting no change, but among the metal oxides alone it was hardly better than predicting no change. Barriers for electrons failed the same check (1.6 eV off, no better than no change), and oxynitrides, the interface's own dipole and the other properties are unchecked.", "properties": {"barrier for holes": {"bar": "missed, with an error in a change of 0.63 eV, where 0.5 was allowed and predicting no change gives 1.03", "least_change_taken_as_resolved": "0.65 eV"}}, "failed": {"barrier for electrons": "an error in a change of 1.63 eV, against a bar of 0.50 and 1.60 for predicting no change"}}, "known_limit": "Against 12 measured cases on GaN and SiC, ten of this method's conduction edges were within about 0.8 eV, as often high as low. MgO's was about 3 eV too low, and that of an oxide of Al and Ti 1.5 eV too high. So a change in the barrier for electrons between insulators was no better than predicting none.", "caveats": ["By our own rule, a cell is partly crystallised if its cations' strongest Bragg peak is over half a perfect crystal's. Glassy ones have 0.15 to 0.4 of it, and some lie between.", "The hybrid's gaps of these glasses can miss those of real films by about 2 eV either way. Silica's is 9.9 eV against a measured 8.9 (Afanas'ev and Stesmans, 2000), and MgO's barriers on GaN are 2.3 eV for holes and 0.1 for electrons, against a measured 1.2 and 2.8 (Supardan and colleagues, 2019)."], "quench_ps": 13.8, "partly_crystallised": false, "density_g_cm3": 5.212, "optical_permittivity_zz": 3.132, "gap_ev": {"r2scan": 3.22, "hse06": 4.174, "dielectric_dependent_pbe0": 5.499, "dielectric_dependent_pbe0_with_vibrations": 5.449}, "cations": {"Sr": {"anions_around": 6.071, "median_bond_angstrom": 2.548}, "Ta": {"anions_around": 4.75, "median_bond_angstrom": 1.878}}, "largest_force_left_ev_angstrom": 0.026, "structure_from_learned_potential": {"lattice_angstrom": [[12.15, 0.0, 0.0], [0.0, 12.15, 0.0], [0.0, 0.0, 12.15]], "sites_fractional": [["Sr", 0.6109, 0.8468, 0.242], ["Sr", 0.2958, 0.8881, 0.8039], ["Sr", 0.9532, 0.2864, 0.8491], ["Ta", 0.4138, 0.0902, 0.3075], ["Sr", 0.3621, 0.9542, 0.0723], ["O", 0.3392, 0.0246, 0.4326], ["O", 0.4552, 0.9131, 0.7029], ["Sr", 0.3501, 0.6604, 0.2445], ["O", 0.2119, 0.8115, 0.2124], ["O", 0.9372, 0.0002, 0.0834], ["O", 0.6562, 0.5302, 0.5193], ["O", 0.9536, 0.5412, 0.244], ["O", 0.2335, 0.1405, 0.6984], ["Sr", 0.1708, 0.951, 0.3602], ["O", 0.1667, 0.7882, 0.48], ["O", 0.6615, 0.0195, 0.6731], ["O", 0.8751, 0.3399, 0.0254], ["O", 0.2175, 0.624, 0.0669], ["Ta", 0.5512, 0.7719, 0.9837], ["O", 0.3953, 0.5172, 0.6818], ["Ta", 0.4455, 0.3957, 0.7675], ["O", 0.2758, 0.0591, 0.2198], ["Sr", 0.2796, 0.578, 0.8688], ["O", 0.1195, 0.3419, 0.1818], ["Sr", 0.4615, 0.487, 0.4676], ["O", 0.8912, 0.96, 0.6504], ["Sr", 0.2088, 0.4112, 0.6134], ["Sr", 0.0544, 0.4926, 0.0819], ["O", 0.8672, 0.6695, 0.5279], ["O", 0.4733, 0.7591, 0.1229], ["O", 0.3646, 0.3329, 0.5237], ["O", 0.999, 0.7412, 0.066], ["O", 0.929, 0.7288, 0.7816], ["Ta", 0.1488, 0.7605, 0.084], ["O", 0.6461, 0.7652, 0.5843], ["Sr", 0.7466, 0.8338, 0.7475], ["Sr", 0.9804, 0.2074, 0.4857], ["Ta", 0.9151, 0.9974, 0.2344], ["O", 0.415, 0.7369, 0.9033], ["O", 0.3414, 0.0653, 0.8976], ["Sr", 0.2542, 0.3555, 0.3368], ["O", 0.4008, 0.4842, 0.2714], ["O", 0.8585, 0.4782, 0.7694], ["O", 0.3134, 0.2604, 0.0076], ["Sr", 0.3968, 0.1588, 0.5791], ["Sr", 0.4459, 0.3708, 0.1148], ["Sr", 0.7578, 0.3609, 0.6142], ["Sr", 0.6739, 0.5031, 0.879], ["O", 0.0941, 0.0308, 0.5322], ["O", 0.0557, 0.5685, 0.6408], ["Sr", 0.5208, 0.9217, 0.5305], ["O", 0.4341, 0.2331, 0.7743], ["O", 0.7045, 0.7083, 0.3467], ["O", 0.6321, 0.6983, 0.8636], ["O", 0.2749, 0.3643, 0.8016], ["O", 0.5938, 0.4029, 0.7271], ["Sr", 0.9797, 0.8981, 0.9056], ["Sr", 0.1527, 0.1739, 0.1065], ["Ta", 0.7192, 0.6651, 0.4929], ["O", 0.1861, 0.8622, 0.978], ["O", 0.5344, 0.0989, 0.4212], ["O", 0.0686, 0.5351, 0.8777], ["O", 0.7514, 0.2551, 0.2116], ["O", 0.1284, 0.185, 0.8979], ["Sr", 0.9321, 0.3411, 0.2607], ["Ta", 0.8003, 0.0846, 0.692], ["Sr", 0.8625, 0.7038, 0.2096], ["Ta", 0.2804, 0.2096, 0.868], ["O", 0.1039, 0.9334, 0.7531], ["O", 0.7937, 0.1595, 0.5534], ["O", 0.7847, 0.2191, 0.7723], ["O", 0.6918, 0.7868, 0.0729], ["O", 0.1017, 0.3529, 0.4614], ["O", 0.2686, 0.7081, 0.6917], ["O", 0.9826, 0.121, 0.2954], ["O", 0.4598, 0.464, 0.9031], ["O", 0.8066, 0.9923, 0.8508], ["Sr", 0.7082, 0.1605, 0.377], ["Sr", 0.4877, 0.7056, 0.7119], ["Sr", 0.0034, 0.8155, 0.5937], ["Ta", 0.7329, 0.2932, 0.0669], ["O", 0.2478, 0.5595, 0.4719], ["O", 0.4967, 0.0019, 0.2113], ["O", 0.8606, 0.3614, 0.4439], ["O", 0.9725, 0.8711, 0.2939], ["O", 0.6402, 0.4128, 0.0558], ["O", 0.6655, 0.1776, 0.9952], ["Sr", 0.9925, 0.5173, 0.4462], ["Sr", 0.5413, 0.0716, 0.8259], ["O", 0.7623, 0.9938, 0.2526], ["Sr", 0.729, 0.9943, 0.0295], ["Ta", 0.271, 0.6951, 0.5375], ["Ta", 0.1006, 0.0671, 0.6777], ["Ta", 0.9741, 0.581, 0.7673], ["O", 0.4124, 0.7289, 0.4862], ["O", 0.4137, 0.2379, 0.2683], ["O", 0.9861, 0.169, 0.6919], ["O", 0.5478, 0.9224, 0.9609]]}, "structure_after_r2scan": {"lattice_angstrom": [[12.095, -0.473, -0.267], [-0.473, 11.787, -0.029], [-0.267, -0.029, 12.436]], "sites_fractional": [["Sr", 0.6218, 0.8583, 0.2499], ["Sr", 0.3068, 0.9481, 0.8383], ["Sr", 0.9179, 0.2619, 0.8551], ["Ta", 0.4131, 0.131, 0.3482], ["Sr", 0.3846, 0.9787, 0.1168], ["O", 0.3564, 0.0168, 0.4482], ["O", 0.4314, 0.9777, 0.6955], ["Sr", 0.3717, 0.6619, 0.2545], ["O", 0.2319, 0.8246, 0.2314], ["O", 0.9644, 0.0093, 0.0882], ["O", 0.6591, 0.5, 0.5003], ["O", 0.9391, 0.5289, 0.2596], ["O", 0.2055, 0.1266, 0.7555], ["Sr", 0.1761, 0.9632, 0.3721], ["O", 0.165, 0.7979, 0.4864], ["O", 0.6765, 0.9656, 0.6849], ["O", 0.8749, 0.3794, 0.0222], ["O", 0.2286, 0.6283, 0.0883], ["Ta", 0.549, 0.8008, 0.9849], ["O", 0.394, 0.3876, 0.5958], ["Ta", 0.437, 0.3807, 0.7394], ["O", 0.296, 0.0959, 0.2367], ["Sr", 0.2907, 0.5499, 0.909], ["O", 0.1025, 0.3352, 0.1775], ["Sr", 0.4877, 0.3914, 0.4197], ["O", 0.9298, 0.9478, 0.6426], ["Sr", 0.1995, 0.4537, 0.6044], ["Sr", 0.0467, 0.4951, 0.0862], ["O", 0.846, 0.6702, 0.5484], ["O", 0.4754, 0.7834, 0.1206], ["O", 0.3288, 0.2442, 0.4133], ["O", 0.013, 0.7309, 0.0846], ["O", 0.9324, 0.7093, 0.8037], ["Ta", 0.1655, 0.7655, 0.1047], ["O", 0.6251, 0.732, 0.5976], ["Sr", 0.7625, 0.8011, 0.7475], ["Sr", 0.9744, 0.1947, 0.49], ["Ta", 0.928, 0.9971, 0.2329], ["O", 0.4089, 0.7605, 0.9041], ["O", 0.3068, 0.1187, 0.9729], ["Sr", 0.2178, 0.3843, 0.33], ["O", 0.4013, 0.4732, 0.2646], ["O", 0.851, 0.4581, 0.7871], ["O", 0.3128, 0.358, 0.9879], ["Sr", 0.3375, 0.144, 0.5962], ["Sr", 0.4551, 0.3579, 0.1288], ["Sr", 0.7004, 0.2981, 0.5826], ["Sr", 0.6619, 0.5148, 0.8565], ["O", 0.1282, 0.0556, 0.5494], ["O", 0.036, 0.5612, 0.6499], ["Sr", 0.5262, 0.952, 0.5326], ["O", 0.4109, 0.2288, 0.7988], ["O", 0.6984, 0.7086, 0.3557], ["O", 0.6261, 0.7229, 0.8714], ["O", 0.2689, 0.3778, 0.778], ["O", 0.5899, 0.3604, 0.736], ["Sr", 0.0005, 0.8803, 0.9199], ["Sr", 0.1452, 0.163, 0.109], ["Ta", 0.7002, 0.6536, 0.4969], ["O", 0.2009, 0.8736, 0.0023], ["O", 0.5379, 0.1726, 0.4837], ["O", 0.079, 0.5272, 0.887], ["O", 0.747, 0.2552, 0.183], ["O", 0.1106, 0.2314, 0.9223], ["Sr", 0.9278, 0.3259, 0.261], ["Ta", 0.8114, 0.0546, 0.6764], ["Sr", 0.8592, 0.6932, 0.215], ["Ta", 0.2603, 0.2435, 0.8864], ["O", 0.1143, 0.9076, 0.7595], ["O", 0.7877, 0.0965, 0.5322], ["O", 0.762, 0.1887, 0.7353], ["O", 0.6923, 0.8118, 0.0727], ["O", 0.0777, 0.3698, 0.4657], ["O", 0.2943, 0.6583, 0.6416], ["O", 0.0104, 0.1151, 0.3051], ["O", 0.4618, 0.5254, 0.8081], ["O", 0.8482, 0.9844, 0.8405], ["Sr", 0.6829, 0.16, 0.3446], ["Sr", 0.4717, 0.7262, 0.7269], ["Sr", 0.0222, 0.7768, 0.6117], ["Ta", 0.7352, 0.3145, 0.0484], ["O", 0.2466, 0.5762, 0.4224], ["O", 0.5139, 0.0141, 0.2886], ["O", 0.8285, 0.3156, 0.4308], ["O", 0.9697, 0.8643, 0.291], ["O", 0.6264, 0.4173, 0.0272], ["O", 0.7138, 0.1929, 0.9544], ["Sr", 0.9345, 0.4974, 0.4583], ["Sr", 0.5743, 0.1094, 0.801], ["O", 0.7761, 0.0062, 0.2354], ["Sr", 0.7581, 0.0047, 0.0116], ["Ta", 0.2833, 0.7075, 0.4998], ["Ta", 0.0795, 0.0447, 0.6868], ["Ta", 0.9736, 0.5616, 0.7837], ["O", 0.417, 0.7649, 0.4463], ["O", 0.5104, 0.2472, 0.2775], ["O", 0.9757, 0.1594, 0.695], ["O", 0.5512, 0.9577, 0.961]]}, "run_times": ["r²SCAN and HSE06 on the channel's crystal in our DFT code (4 atoms): 11 s on 16 vCPUs (Intel Xeon).", "melt and quench of the insulator on the channel with PET-MAD, 10 runs (275 atoms): 789 to 1,311 s each on 16 vCPUs (AMD EPYC, Intel Xeon).", "r²SCAN relaxation of the stack in our DFT code, 10 runs (365 atoms): 543 to 1,042 s each on 16 vCPUs (AMD EPYC, Intel Xeon).", "melt, quench and vibrations of the glass with PET-MAD, on its energy's gradient, 6 runs (98 atoms): 3,534 to 4,335 s each on 4 vCPUs (AMD EPYC).", "r²SCAN relaxation of the glass in our DFT code, 6 runs (98 atoms): 167 to 680 s each on 16 vCPUs (AMD EPYC, Intel Xeon).", "levels of the glass in our DFT code, once with HSE06 and twice with dielectric-dependent PBE0, 6 runs (98 atoms): 244 to 794 s each on 16 vCPUs (AMD EPYC, Intel Xeon)."]}